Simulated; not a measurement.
{"formula": "MnCrVO4", "space_group": "Imma", "property": "Bader charges", "method": {"name": "r²SCAN+U (U = 1.7 eV on Mn, 1 eV on Cr and 1 eV on V), with Bader's analysis of the density", "program": "our DFT code", "known_error": "In our tests on over 100 crystals, our DFT code's and VASP's mean charges of an element differed by 0.01 e in the median, and by about 0.3 e at most, in perchlorates, where our DFT code's match a calculation with all the electrons."}, "notes": ["A Bader charge is not an oxidation state: in a salt it's usually smaller, and in an alloy it also counts how the atoms share the space.", "Our own script averages the atoms' charges, and gives any maximum of the density on a bond between two like atoms of a non-metal or metalloid to those atoms.", "The remaining notes are on the crystal's structure and ground state.", "In our tests on oxides, the gap in r²SCAN with a U missed measured ones by 0.5 eV on average, and was about as often too wide as too narrow.", "r²SCAN+U can choose the wrong magnetic order, or give one to a crystal that really has none."], "caution": "The crystal's structure or ground state is in some doubt; see the notes after the results.", "values": {"mean_charges_e": {"Mn": 1.51, "Cr": 1.85, "V": 1.94, "O": -1.32}, "mean_basin_volumes_Å3": {"Mn": 11.8, "Cr": 7.8, "V": 7.9, "O": 12.3}}, "structure": {"cell": {"a": 5.98, "b": 6.005, "c": 8.527}, "sites": [["Mn", "4e", 0, 0.25, 0.6256], ["Cr", "4a", 0, 0, 0], ["V", "4c", 0.25, 0.25, 0.25], ["O", "8h", 0, 0.0254, 0.235], ["O", "8i", 0.2211, 0.25, 0.0106]], "relaxed_in": "r²SCAN+U (U = 1.7 eV on Mn, 1 eV on Cr and 1 eV on V)", "starting_structure": "a guess, made by putting other elements into another crystal's structure, and relaxing or resizing it with learned potentials"}, "ground_state": {"method": "r²SCAN+U", "program": "our DFT code", "energy_above_hull_meV_per_atom": 5, "magnetic_order": "ferrimagnetic", "kind_of_order_is_decided_in_this_method": false}, "notes_on_the_results": {"notes": ["The remaining notes are on the crystal's structure and ground state.", "The magnetic order is undecided, since the lowest states are too close to rank with confidence."]}, "run_times": {"this_property": ["Our DFT code, r²SCAN+U single point with Bader charges (14 atoms, 240 k-points, spin-polarised): 51 s on 16 vCPUs (AMD EPYC)."]}}